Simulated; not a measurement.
{"property": "capture of carriers at a defect's level", "host": "wurtzite AlN", "formula": "AlN", "space_group": "P6_3mc", "defect": "B on a site of Al next to an interstitial N", "symbol": "B_Al–N_i", "level": "(-2/-3)", "series": ["Capture at the levels of B_Al–N_i in wurtzite AlN", "Capture at the (-2/-3) level of B_Al in wurtzite AlN, alone and with a neighbouring defect", "Capture at the (-2/-3) level of N_i in wurtzite AlN, alone and with a neighbouring defect"], "method": "Every value is calculated by DFT, and not measured, in our plane-wave PAW DFT code. Each is under its method's name: the screened hybrid HSE06; DD-r²SCAN, which is r²SCAN with a share of 1/ε∞ = 0.236 of unscreened exact exchange; the middle-range hybrid HISS; or plain r²SCAN, whose gap is too narrow. The cell has 160 sites, on r²SCAN's lattice, with one mean-value k-point and smooth cutoffs centred on 480 eV (HSE06 and HISS) and 510 eV (DD-r²SCAN and r²SCAN). Each charge's start came from a search of many sites, shapes and spins in r²SCAN and HSE06, on an earlier build. HSE06 relaxed those starts. To find two states that a downhill path joins, one charge's structure is then given the other charge and relaxed. Each method relaxed both states at those spins, and followed each along the line through the minima, with closed shells kept unpolarised. Lower electronic states were searched for at both minima's structures, and not at the other points. The points take a looser SCF tolerance than the default, which moved a test's energy by under 0.2 meV. Where the carrier leaves its orbital on the defect, the difference of the two curves is extended as a straight line. Levels have Kumagai and Oba's correction (Phys. Rev. B 89, 195205), and count from that method's own band edges. The ions beyond the cell are added, as a second vibration that a point charge displaces, to the relaxation energies, Huang–Rhys factors, light, barriers and cross-sections. Cross-sections follow Alkauskas, Yan and Van de Walle (Phys. Rev. B 90, 075202), on each method's anharmonic curves. All take HSE06's electron–phonon coupling with the bands within 26 meV of the edge, uncorrected for the cell's charge, and a point charge's Sommerfeld factor at HSE06's harmonic mean mass. That analysis is by our own code. There is no spin–orbit coupling, dispersion term, vibrational entropy or narrowing of the gap by vibrations.", "lab_check": {"result": "This kind missed most of the marks that were set before it was compared with measurements. Only its levels passed. The figures are HSE06's, mostly for Si, Ge and GaN, and no gate oxide or silicon nitride was checked.", "levels": "Passed in HSE06 and DD-r²SCAN, and missed in the other two. 55 of 57 were found, and missed by 0.13 eV on average (10% of the gap), and by up to 0.67. DD-r²SCAN's missed by 0.13, HISS's by 0.18 and r²SCAN's by 0.28. Differences within a host missed by 0.14 eV, which is 90% of their mean size, though those over 0.2 eV had the right sign in 93% of pairs. The only three in oxides (Ga₂O₃ and ZnO) were all about 0.4 eV too shallow (34 to 71% of their depth). HSE06's gaps of GaN and AlN are 8% too narrow, and the other hybrids' 5 to 16% too wide. Oxides' gaps may be further off.", "relaxation_energies": "Missed. 20 were too large by 0.17 eV on average (53% of the measured mean), as an offset and not a factor, and the other hybrids' were larger still. In GaN about 0.07 eV of that comes from how the measured ones are defined. Changes within a host were good to 28%, and those over 0.1 eV had the right sign in 96% of pairs. Ten phonon energies were 37% too low, largely as they leave out the ions beyond the cell.", "light": "Missed. All 16 energies were too low, by 0.45 eV on average (17%; DD-r²SCAN's missed by 12% and HISS's by 11%) and by up to 1.3 in ZnO, though changes over 0.2 eV within a host all had the right sign. Ten widths in GaN were within 11% on average, but their order was unreliable.", "cross_sections": "Missed badly. 30 of 44 got a value. The 16 that release under three times their relaxation energy were off by a median factor of 10, and by up to 10⁵. The other 14 were off by a median factor of about 6,000, and by up to 10¹⁰ or more, nearly all too low, as were all 7 at attractive centres.", "barriers": "Missed. The cross-sections' own had a value for only 11, which missed by 0.02 eV on average, or as much as their size. Of the 16 classical barriers on the curves, 8 were under 0.1 eV, and the rest were 0.12 to 2.3 eV. So a high barrier or a small cross-section here doesn't show that the real capture is slow."}, "known_error": "A random sample, of 69 levels of 25 defects, was repeated in HSE06 in a cell about twice as large, at one k-point. In gaps over 2 eV the levels moved by 0.3% of the gap on average, the relaxation energies by 1.5% of their mean and the barriers by 5% of theirs. In narrower gaps those were 1.3%, 7% and 27%, the last mostly in a few cases. Cross-sections typically moved under twofold, but at worst by over 10⁵ (in Ge). By the later, fuller set of those repeats, about one in nine distances between the minima, and one in seven Huang–Rhys factors, moved by 10% or more. Searching 26 crossings in all coordinates changed their barriers by about 20% of their mean, and lowered 5 by over 0.1 eV. In a small cell, VASP's HSE06 repeated 172 sums of the two relaxation energies to 0.3% of their mean in the wider gaps, and to 0.5% in the narrower. In one more it ended in another electronic state, and was 55% higher. A barrier that rests on an extended curve is rough. Searching 61 defects again, with three times the random moves, found a lower state at 7 of their 183 stable charges (4%).", "definitions": "Q is the mass-weighted distance along the straight line from the higher charge's minimum (x = 0) to the lower's (x = 1). A charge's relaxation energy is its energy at the other's structure above its own minimum. Its phonon energy is from the cell's curvature along Q about that minimum, and its Huang–Rhys factor counts the phonons in its relaxation. A barrier on the curves is the least classical energy at which the two states meet, with the carrier at its band's edge. Tunnelling or a crossing off the line can make a real activation energy far lower, and a repulsive centre's field adds to it. Marcus's is (released − λ)²/4λ, for the mean relaxation energy λ, where the two are within twofold. A capture is inverted if it releases more than the final charge's relaxation energy. Light's energies are vertical ones, between the level and that band's edge. They're given where they lie in the gap and both charges keep the carrier on the defect, and don't show that it glows. A width is at half height, for a Gaussian. It takes one vibration along the line for all those in the cell, and so is narrower than they would give wherever soft and stiff ones both take part. A cross-section is for direct capture by many phonons alone, into one final structure, and is the coefficient over √(3kT/m), with the density-of-states mass. It leaves out capture through excited or hydrogen-like states, other vibrations, Auger capture and light, so a real one can be far larger. The carrier is taken to be in its band, though many oxides trap holes by themselves. A host's atom between the sites, with an empty site beside it, has sometimes just swung aside by about 1 Å, with its bonds whole. A small v is a vacancy.", "notes_with_values_in_HSE06_unless_they_name_another_method": ["Some of these results are doubtful; see the notes after them."], "band_gap_eV": {"HSE06": 5.59, "DD-r²SCAN": 6.65, "HISS": 6.62, "r²SCAN": 4.91}, "level_above_valence_band_eV": {"HSE06": 4.19, "DD-r²SCAN": 4.8, "HISS": 4.72, "r²SCAN": 3.75}, "distance_between_the_minima_u½Å": {"HSE06": 3.8, "DD-r²SCAN": 3.88, "HISS": 3.88, "r²SCAN": 3.76}, "longest_move_of_an_atom_Å": {"HSE06": 0.61, "DD-r²SCAN": 0.61, "HISS": 0.61, "r²SCAN": 0.6}, "part_of_each_relaxation_energy_from_ions_beyond_the_cell_eV": 0.2, "states": [{"charge": -2, "net_spin_μB": 1, "structure_in_HSE06": "One N lies between the sites, with 1 B at 1.39 Å, 2 Al at 1.97 to 2.06 Å and 3 N at 2.11 to 2.48 Å. One B lies 0.33 Å from a 4-fold site of Al, with 3 N at 1.39 to 1.57 Å. Those two atoms are 1.39 Å apart. Of the host's other atoms, these have drawn together: N–Al from 3.08 to 2.01 Å.", "relaxation_energy_eV": {"HSE06": 1.51, "DD-r²SCAN": 1.67, "HISS": 1.75, "r²SCAN": 1.42}, "phonon_energy_meV": {"HSE06": 32, "DD-r²SCAN": 33, "HISS": 34, "r²SCAN": 31}, "Huang_Rhys_factor": {"HSE06": 43.0, "DD-r²SCAN": 46.0, "HISS": 48.0, "r²SCAN": 41.0}}, {"charge": -3, "net_spin_μB": 0, "structure_in_HSE06": "One N lies between the sites, with 5 Al at 1.78 to 2.23 Å. One N lies between the sites, with 1 B at 1.38 Å, 3 Al at 2.04 to 2.06 Å and 3 N at 2.43 to 2.58 Å. One B lies on a 4-fold site of Al, with 3 N at 1.38 to 1.58 Å. A 4-fold site of N is empty, 1.35 Å from the N, 1.13 Å from the N and 1.97 Å from the B. Of the host's other atoms, these have drawn together: N–Al from 3.08 to 2.04 Å.", "relaxation_energy_eV": {"HSE06": 1.6, "DD-r²SCAN": 1.63, "HISS": 1.68, "r²SCAN": 1.5}, "phonon_energy_meV": {"HSE06": 40, "DD-r²SCAN": 40, "HISS": 40, "r²SCAN": 39}, "Huang_Rhys_factor": {"HSE06": 37.0, "DD-r²SCAN": 38.0, "HISS": 39.0, "r²SCAN": 35.0}}], "electron_capture": {"reaction": "B_Al–N_i(-2) + e⁻ → B_Al–N_i(-3)", "centre": "repulsive", "energy_released_eV": {"HSE06": 1.41, "DD-r²SCAN": 1.85, "HISS": 1.9, "r²SCAN": 1.16}, "barrier_on_the_curves_eV": {"HSE06": 0.01, "DD-r²SCAN": 0.01, "HISS": 0.01, "r²SCAN": 0.03}, "Marcus's_barrier_eV": {"HSE06": 0.0, "DD-r²SCAN": 0.01, "HISS": 0.0, "r²SCAN": 0.02}, "emitted_light_eV": {"DD-r²SCAN": 0.21, "HISS": 0.22}, "absorbed_light_that_frees_the_carrier_eV": {"HSE06": 2.92, "DD-r²SCAN": 3.52, "HISS": 3.64, "r²SCAN": 2.58}, "direct_multiphonon_cross_section_at_300_K_cm²": {"HSE06": 1.3e-18, "DD-r²SCAN": 1.4e-18, "HISS": 1.4e-18, "r²SCAN": 6.7e-19}, "its_range_among_the_hybrids_in_decades": 0.0, "in_HSE06": {"coupling_eV_per_u½Å": 0.029, "coupling_taken_at": "B_Al–N_i(-3)", "Sommerfeld_factor_at_300_K": 0.00012, "coefficient_at_300_K_cm³_per_s": 2.8e-11, "cross_section_cm²": {"150 K": 9.8e-20, "450 K": 4.1e-18}, "its_activation_energy_near_300_K_eV": 0.08}}, "hole_capture": {"reaction": "B_Al–N_i(-3) + h⁺ → B_Al–N_i(-2)", "centre": "attractive", "energy_released_eV": {"HSE06": 4.19, "DD-r²SCAN": 4.8, "HISS": 4.72, "r²SCAN": 3.75}, "barrier_on_the_curves_eV": {"HSE06": "not found, as too few points count", "DD-r²SCAN": "not found, as too few points count", "HISS": "not found, as too few points count", "r²SCAN": "not found, as too few points count"}, "Marcus's_barrier_eV": {"HSE06": 1.11, "DD-r²SCAN": 1.5, "HISS": 1.32, "r²SCAN": 0.9}, "emitted_light_eV": {"HSE06": 2.67, "DD-r²SCAN": 3.13, "HISS": 2.97, "r²SCAN": 2.33}, "its_width_at_0_K_eV": {"HSE06": 0.51, "DD-r²SCAN": 0.53, "HISS": 0.55, "r²SCAN": 0.49}, "absorbed_light_that_frees_the_carrier_eV": {"DD-r²SCAN": 6.43, "HISS": 6.4}, "no_cross_section": "The curves give none."}, "agreement_between_methods": {"the_level_lies": {"in the gap's upper half": "HSE06, DD-r²SCAN, HISS and r²SCAN"}, "the_electron's_capture_is": {"not inverted": "HSE06 and r²SCAN", "inverted": "DD-r²SCAN and HISS"}, "the_hole's_capture_is": {"inverted": "HSE06, DD-r²SCAN, HISS and r²SCAN"}, "range_of_λ_among_the_hybrids_as_percent_of_its_mean": 10}, "atoms_in_HSE06": {"orbital_that_takes_the_carrier": "By Löwdin's projections at x = 0.5 and one k-point, which can make like atoms differ, it has 35% on N4 (mostly p), 29% on N1 (mostly p), 10% on B1 (mostly p) and 7% on N5 (mostly p), and 3% on the half of the atoms that is furthest from the defect.", "bonds_and_near_distances_that_change_most_Å_from_-2_to_-3": ["Al4–N4 2.965 → 2.224", "Al5–N4 2.908 → 2.226", "Al3–N1 2.627 → 2.065", "N1–N4 2.11 → 2.43", "Al4–N7 1.924 → 2.080", "Al5–N8 1.900 → 2.042", "Al3–N6 1.916 → 2.040"], "columns": "atom | place at x = 0, in Å from the defect's middle | move to x = 1, in Å | moments at x = 0 and 1, in μB | Bader charges likewise", "nearest_atoms": ["N1 | -0.56 0.21 0.34 | -0.02 0.34 -0.16 | 0.31 0.00 | -1.98 -2.35", "B1 | 0.56 -0.21 -0.34 | -0.05 0.13 -0.01 | 0.08 0.00 | 2.21 2.21", "N2 | 0.54 -1.69 -0.78 | -0.05 0.08 0.06 | 0.02 0.00 | -2.43 -2.43", "N3 | 1.79 0.70 -0.70 | 0.03 0.02 -0.01 | 0.00 0.00 | -2.42 -2.43", "Al1 | -1.05 0.81 2.16 | 0.00 0.02 -0.01 | 0.01 0.00 | 2.51 2.50", "Al2 | -2.57 0.02 -0.09 | 0.01 0.10 -0.07 | 0.01 0.00 | 2.50 2.49", "N4 | -1.68 1.27 -1.10 | -0.47 0.20 -0.32 | 0.38 0.00 | -2.05 -2.44", "N5 | 0.52 -0.07 2.56 | -0.01 0.00 -0.03 | 0.05 0.00 | -2.43 -2.46", "Al3 | -1.21 2.71 -0.13 | 0.02 -0.22 -0.03 | 0.01 0.00 | 2.49 2.49", "N6 | -2.76 3.69 -0.69 | -0.01 0.03 0.11 | 0.01 0.00 | -2.48 -2.46", "Al4 | -4.23 0.87 -2.56 | 0.18 0.06 0.12 | 0.01 0.00 | 2.48 2.49", "Al5 | -2.69 3.56 -2.58 | 0.05 -0.18 0.14 | 0.01 0.00 | 2.48 2.49", "N7 | -5.82 0.00 -3.21 | 0.05 0.02 0.03 | 0.00 0.00 | -2.48 -2.47", "N8 | -2.69 5.37 -3.17 | 0.01 -0.06 0.04 | 0.00 0.00 | -2.49 -2.48"]}, "curves_in_HSE06": {"columns": "x | Q in u½Å | the cell's energy in eV above its own minimum, of B_Al–N_i(-2) | of B_Al–N_i(-3). Brackets mark a point that the curve leaves out, as one charge's electrons are changing their state there or before it, and a dash one that wasn't obtained.", "points": ["-1.04 | -3.94 | 2.609 | (5.526)", "-0.79 | -3.00 | 1.421 | 4.141", "-0.55 | -2.08 | 0.631 | 3.055", "-0.30 | -1.14 | 0.174 | 2.193", "0.00 | 0.00 | 0.000 | 1.399", "0.17 | 0.63 | 0.045 | 1.042", "0.33 | 1.27 | 0.168 | 0.729", "0.50 | 1.90 | 0.359 | 0.455", "0.67 | 2.53 | 0.613 | 0.228", "0.83 | 3.16 | 0.928 | 0.065", "1.00 | 3.80 | 1.315 | 0.000", "1.25 | 4.76 | 2.103 | 0.217", "1.41 | 5.34 | 2.781 | 0.649", "1.56 | 5.93 | (3.745) | 1.457", "1.71 | 6.48 | – | 2.665"]}, "host_crystal": {"primitive_cell_Å": ["3.1071 0.0000 0.0000", "-1.5536 2.6908 0.0000", "0.0000 0.0000 4.9789"], "supercell_matrix": [[-4, 0, 0], [1, -2, 2], [2, 5, 0]], "nearest_image_Å": 12.4, "means_over_directions_in_r²SCAN": {"optical_permittivity": 4.24, "static_permittivity": 8.23, "mean_longitudinal_optical_phonon_meV": 113}, "masses_of_one_band_and_valley_in_HSE06": {"electron": {"density_of_states": 0.3, "harmonic_mean": 0.3}, "hole": {"density_of_states": 1.6, "harmonic_mean": 0.64}}}, "notes_on_the_results": {"notes_with_values_in_HSE06_unless_they_name_another_method": ["B_Al–N_i(-2) is never the lowest charge (a negative U), by at least 0.90 eV: -1 and -3 are equal at 5.09 eV from the valence band's edge.", "In HSE06, DD-r²SCAN, HISS and r²SCAN the charge correction of B_Al–N_i(-3) is large or fits poorly, so the level is less sure.", "In HSE06, DD-r²SCAN and HISS an atom moves by over 0.6 Å, so one straight vibration describes the change only roughly."]}, "run_times": ["HSE06 relaxation and search for lower electronic states in our DFT code, 3 runs (161 atoms): 16 to 31 s each on one H100.", "HSE06 in our DFT code: both charges' relaxations, the points of both curves, and the searches for lower electronic states (161 atoms): 144 s on one H100.", "HSE06 relaxation of the perfect supercell, and band edges in the primitive cell, in our DFT code (160 atoms): 16 s on one H200.", "HSE06 electron–phonon couplings with the band edges in our DFT code (161 atoms): 83 s on one H100.", "DD-r²SCAN in our DFT code: both charges' relaxations, the points of both curves, and the searches for lower electronic states (161 atoms): 172 s on one H100.", "DD-r²SCAN relaxation of the perfect supercell, and band edges in the primitive cell, in our DFT code (160 atoms): 17 s on one H200.", "HISS in our DFT code: both charges' relaxations, the points of both curves, and the searches for lower electronic states (161 atoms): 176 s on one H100.", "HISS relaxation of the perfect supercell, and band edges in the primitive cell, in our DFT code (160 atoms): 34 s on one H200.", "r²SCAN in our DFT code: both charges' relaxations, the points of both curves, and the searches for lower electronic states (161 atoms): 591 s on 32 vCPUs (AMD EPYC 9755).", "r²SCAN relaxation of the perfect supercell, and band edges in the primitive cell, in our DFT code (160 atoms): 12 s on one H200."]}